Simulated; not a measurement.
{"material": "amorphous Al₀.₉Y₀.₁O₁.₅ on 4H-SiC", "family": "amorphous insulators on GaN and silicon carbide", "design": {"channel": "4H-SiC", "host": "Al", "guest": "Y", "share": 0.1, "nitrogen": 0}, "what": "one cell of amorphous Al₀.₉Y₀.₁O₁.₅", "formula": "Al43Y5O72", "method": "Quenched from the melt with the learned potential PET-MAD, which also gave the vibrations, and relaxed with its cell in r²SCAN (our DFT code). The gap with vibrations is from one snapshot, so its difference from the gap at rest is noisy. A gap is at Γ. It passes over one filled level for every 20 anions, and up to as many empty ones that are spread over fewer than ten atoms. Our DFT code is version 0.2.0, and VASP is version 6.6.1, in our patched build r10. PET-MAD gives forces in two ways, as the gradient of its energy and by a quicker direct prediction, which needn't agree with it. This cell was quenched with the gradient, and the glasses in the method's own check against measurements with the direct forces. The optical permittivity is from r²SCAN in VASP.", "check_against_measurements": {"summary": "Barriers for holes were compared with 18 photoemission values from three groups, mostly of simple oxides on GaN. A change of insulator within one group's values was 0.63 eV off, against 1.03 eV for predicting no change, but among the metal oxides alone it was hardly better than predicting no change. Barriers for electrons failed the same check (1.6 eV off, no better than no change), and oxynitrides, the interface's own dipole and the other properties are unchecked.", "properties": {"barrier for holes": {"bar": "missed, with an error in a change of 0.63 eV, where 0.5 was allowed and predicting no change gives 1.03", "least_change_taken_as_resolved": "0.65 eV"}}, "failed": {"barrier for electrons": "an error in a change of 1.63 eV, against a bar of 0.50 and 1.60 for predicting no change"}}, "known_limit": "Against 12 measured cases on GaN and SiC, ten of this method's conduction edges were within about 0.8 eV, as often high as low. MgO's was about 3 eV too low, and that of an oxide of Al and Ti 1.5 eV too high. So a change in the barrier for electrons between insulators was no better than predicting none.", "caveats": ["By our own rule, a cell is partly crystallised if its cations' strongest Bragg peak is over half a perfect crystal's. Glassy ones have 0.15 to 0.4 of it, and some lie between.", "The hybrid's gaps of these glasses can miss those of real films by about 2 eV either way. Silica's is 9.9 eV against a measured 8.9 (Afanas'ev and Stesmans, 2000), and MgO's barriers on GaN are 2.3 eV for holes and 0.1 for electrons, against a measured 1.2 and 2.8 (Supardan and colleagues, 2019)."], "quench_ps": 13.8, "partly_crystallised": false, "density_g_cm3": 3.188, "optical_permittivity_zz": 2.768, "gap_ev": {"r2scan": 4.388, "hse06": 5.462, "dielectric_dependent_pbe0": 7.309, "dielectric_dependent_pbe0_with_vibrations": 7.021}, "cations": {"Al": {"anions_around": 4.395, "median_bond_angstrom": 1.789}, "Y": {"anions_around": 6.4, "median_bond_angstrom": 2.32}}, "largest_force_left_ev_angstrom": 0.017, "structure_from_learned_potential": {"lattice_angstrom": [[11.296, 0.0, 0.0], [0.0, 11.296, 0.0], [0.0, 0.0, 11.296]], "sites_fractional": [["O", 0.0265, 0.906, 0.6664], ["O", 0.2467, 0.3386, 0.2322], ["O", 0.931, 0.5303, 0.1046], ["O", 0.3837, 0.0137, 0.0061], ["O", 0.8586, 0.4613, 0.4207], ["O", 0.8592, 0.7575, 0.7351], ["O", 0.9089, 0.0803, 0.3822], ["Al", 0.3463, 0.9679, 0.1517], ["Y", 0.8924, 0.0427, 0.5812], ["O", 0.8829, 0.231, 0.6502], ["O", 0.3234, 0.9445, 0.3126], ["O", 0.4996, 0.8049, 0.9031], ["O", 0.493, 0.4679, 0.6286], ["O", 0.9988, 0.8708, 0.2815], ["Al", 0.2636, 0.6463, 0.3807], ["O", 0.4206, 0.2418, 0.7906], ["Al", 0.4114, 0.0441, 0.3977], ["Al", 0.247, 0.7397, 0.7565], ["Y", 0.0525, 0.5006, 0.8034], ["Y", 0.1332, 0.4999, 0.1322], ["O", 0.2616, 0.1546, 0.6626], ["Al", 0.6004, 0.53, 0.9193], ["Al", 0.7766, 0.3417, 0.6738], ["Al", 0.7449, 0.784, 0.2221], ["Al", 0.8873, 0.1, 0.9784], ["Y", 0.573, 0.2064, 0.2026], ["Al", 0.6282, 0.2002, 0.4842], ["O", 0.2585, 0.2226, 0.9251], ["O", 0.7095, 0.2481, 0.3529], ["Al", 0.4168, 0.1099, 0.6674], ["Al", 0.4067, 0.8349, 0.5412], ["Al", 0.1164, 0.8349, 0.5474], ["O", 0.2512, 0.8358, 0.8859], ["O", 0.3047, 0.5638, 0.2527], ["Al", 0.8698, 0.3926, 0.0508], ["Y", 0.6384, 0.5173, 0.1876], ["Al", 0.9481, 0.6675, 0.0275], ["O", 0.8487, 0.7644, 0.0999], ["O", 0.7037, 0.0751, 0.5317], ["O", 0.1645, 0.7662, 0.3656], ["Al", 0.2154, 0.0901, 0.5286], ["O", 0.0623, 0.5652, 0.3275], ["Al", 0.1582, 0.9194, 0.2996], ["O", 0.7835, 0.3741, 0.1847], ["O", 0.7943, 0.8817, 0.5265], ["Al", 0.5637, 0.4424, 0.4908], ["O", 0.7474, 0.9218, 0.3008], ["O", 0.7713, 0.6318, 0.5788], ["O", 0.4316, 0.0278, 0.7972], ["Al", 0.5191, 0.7168, 0.771], ["Al", 0.2611, 0.2685, 0.7697], ["O", 0.8666, 0.0192, 0.1165], ["Al", 0.0331, 0.1679, 0.372], ["Al", 0.1428, 0.8255, 0.0138], ["O", 0.6664, 0.8677, 0.0821], ["O", 0.6766, 0.3487, 0.5518], ["O", 0.5017, 0.3862, 0.2082], ["O", 0.8156, 0.2417, 0.9852], ["Al", 0.4825, 0.7947, 0.3031], ["O", 0.9896, 0.3131, 0.3399], ["O", 0.5628, 0.6205, 0.0379], ["Al", 0.3678, 0.4251, 0.2817], ["Al", 0.016, 0.4537, 0.4259], ["O", 0.4376, 0.8338, 0.1547], ["O", 0.3841, 0.1249, 0.1941], ["O", 0.5519, 0.2056, 0.9954], ["O", 0.371, 0.6447, 0.7793], ["Al", 0.4139, 0.1503, 0.9257], ["Al", 0.0044, 0.7187, 0.3463], ["O", 0.2593, 0.806, 0.6149], ["O", 0.2463, 0.5651, 0.51], ["O", 0.9068, 0.6048, 0.8878], ["O", 0.1401, 0.9665, 0.4651], ["O", 0.2141, 0.4995, 0.9263], ["Al", 0.6809, 0.9471, 0.4434], ["O", 0.0336, 0.1096, 0.9475], ["O", 0.6471, 0.6244, 0.8032], ["Al", 0.8014, 0.6105, 0.7575], ["O", 0.8525, 0.4631, 0.7291], ["Al", 0.7715, 0.5873, 0.432], ["O", 0.1019, 0.6882, 0.7597], ["O", 0.6072, 0.7131, 0.2467], ["Al", 0.8061, 0.8993, 0.0203], ["O", 0.3788, 0.9999, 0.5495], ["O", 0.5325, 0.9022, 0.412], ["O", 0.6348, 0.5295, 0.3878], ["Al", 0.5224, 0.3355, 0.7185], ["O", 0.3955, 0.7305, 0.4156], ["Al", 0.8891, 0.9803, 0.2652], ["O", 0.8114, 0.9917, 0.8973], ["O", 0.5097, 0.7979, 0.6464], ["Al", 0.1011, 0.2404, 0.9349], ["O", 0.5118, 0.2154, 0.5992], ["Al", 0.2604, 0.1883, 0.2647], ["O", 0.1034, 0.6828, 0.0693], ["O", 0.0261, 0.3595, 0.004], ["O", 0.1975, 0.9095, 0.1333], ["O", 0.073, 0.1718, 0.528], ["O", 0.2854, 0.4167, 0.7109], ["O", 0.0524, 0.4196, 0.5724], ["O", 0.0972, 0.2933, 0.7763], ["Al", 0.3895, 0.914, 0.89], ["Al", 0.3424, 0.4674, 0.569], ["Al", 0.6738, 0.2825, 0.9349], ["Al", 0.8597, 0.759, 0.5803], ["O", 0.2973, 0.1618, 0.4157], ["Al", 0.0295, 0.2815, 0.633], ["O", 0.4838, 0.4464, 0.863], ["O", 0.996, 0.7365, 0.5072], ["Al", 0.8296, 0.3383, 0.327], ["O", 0.0026, 0.8345, 0.9401], ["O", 0.8348, 0.6903, 0.3294], ["O", 0.7028, 0.4339, 0.9857], ["Al", 0.3403, 0.5019, 0.8391], ["Al", 0.9958, 0.8088, 0.7879], ["O", 0.1278, 0.1031, 0.268], ["O", 0.5341, 0.1316, 0.3747], ["Al", 0.5462, 0.7765, 0.0549], ["O", 0.4171, 0.4106, 0.433], ["O", 0.6651, 0.3044, 0.7807]]}, "structure_after_r2scan": {"lattice_angstrom": [[11.16, 0.078, 0.011], [0.078, 11.552, -0.153], [0.011, -0.153, 11.142]], "sites_fractional": [["O", 0.025, 0.9087, 0.6682], ["O", 0.2453, 0.337, 0.2372], ["O", 0.9396, 0.5221, 0.0905], ["O", 0.3826, 0.0147, 0.0065], ["O", 0.8569, 0.4672, 0.4285], ["O", 0.8553, 0.7627, 0.7371], ["O", 0.9054, 0.0792, 0.3827], ["Al", 0.3461, 0.9673, 0.1519], ["Y", 0.8928, 0.046, 0.5879], ["O", 0.8836, 0.2352, 0.6535], ["O", 0.3236, 0.9438, 0.3137], ["O", 0.4984, 0.8072, 0.9005], ["O", 0.4948, 0.4665, 0.6302], ["O", 0.9998, 0.8678, 0.285], ["Al", 0.2679, 0.6461, 0.3833], ["O", 0.4207, 0.2421, 0.7928], ["Al", 0.4105, 0.0455, 0.3965], ["Al", 0.2489, 0.7432, 0.7519], ["Y", 0.0542, 0.5092, 0.7796], ["Y", 0.1386, 0.4951, 0.1264], ["O", 0.2585, 0.1582, 0.6651], ["Al", 0.599, 0.5287, 0.9169], ["Al", 0.7764, 0.3452, 0.6746], ["Al", 0.7491, 0.782, 0.2176], ["Al", 0.8826, 0.0957, 0.9755], ["Y", 0.567, 0.2055, 0.2019], ["Al", 0.6278, 0.1996, 0.4836], ["O", 0.2571, 0.219, 0.9281], ["O", 0.7023, 0.2525, 0.3494], ["Al", 0.4164, 0.1145, 0.6683], ["Al", 0.4109, 0.8397, 0.5383], ["Al", 0.1158, 0.8379, 0.5462], ["O", 0.251, 0.8386, 0.8838], ["O", 0.3066, 0.5597, 0.2537], ["Al", 0.88, 0.3806, 0.0634], ["Y", 0.6326, 0.5173, 0.1844], ["Al", 0.9519, 0.6576, 0.0244], ["O", 0.8616, 0.7582, 0.1028], ["O", 0.706, 0.0805, 0.5347], ["O", 0.1656, 0.7631, 0.368], ["Al", 0.2142, 0.0896, 0.5296], ["O", 0.061, 0.5632, 0.3296], ["Al", 0.1594, 0.9123, 0.3019], ["O", 0.7868, 0.3867, 0.1926], ["O", 0.793, 0.8891, 0.5279], ["Al", 0.5663, 0.4401, 0.4902], ["O", 0.7482, 0.9198, 0.2974], ["O", 0.7674, 0.6416, 0.5785], ["O", 0.4308, 0.0314, 0.7966], ["Al", 0.5176, 0.7144, 0.7702], ["Al", 0.2597, 0.2722, 0.7746], ["O", 0.8765, 0.0134, 0.1135], ["Al", 0.0262, 0.1687, 0.3717], ["Al", 0.1413, 0.8223, 0.0132], ["O", 0.6797, 0.8545, 0.0728], ["O", 0.678, 0.3466, 0.5503], ["O", 0.5002, 0.3838, 0.2051], ["O", 0.8132, 0.2397, 0.9934], ["Al", 0.4874, 0.7957, 0.3026], ["O", 0.9826, 0.3123, 0.3481], ["O", 0.5575, 0.6226, 0.0344], ["Al", 0.3667, 0.4227, 0.2823], ["Al", 0.0154, 0.454, 0.427], ["O", 0.4459, 0.8397, 0.1542], ["O", 0.382, 0.1223, 0.1987], ["O", 0.5512, 0.2042, 0.9957], ["O", 0.3684, 0.6432, 0.7797], ["Al", 0.4124, 0.1481, 0.926], ["Al", 0.0038, 0.7165, 0.3472], ["O", 0.2609, 0.8103, 0.6124], ["O", 0.2516, 0.5685, 0.5139], ["O", 0.9108, 0.6097, 0.8784], ["O", 0.1396, 0.9664, 0.4657], ["O", 0.2068, 0.4953, 0.9227], ["Al", 0.6811, 0.9549, 0.4412], ["O", 0.0244, 0.1091, 0.9229], ["O", 0.6448, 0.6219, 0.8021], ["Al", 0.8, 0.6161, 0.7514], ["O", 0.8501, 0.4694, 0.7205], ["Al", 0.7686, 0.5921, 0.4306], ["O", 0.1025, 0.6949, 0.7557], ["O", 0.6117, 0.7119, 0.2463], ["Al", 0.8252, 0.89, 0.0129], ["O", 0.3781, 0.003, 0.5501], ["O", 0.5347, 0.8979, 0.4184], ["O", 0.6327, 0.5285, 0.3882], ["Al", 0.5193, 0.3367, 0.7208], ["O", 0.3977, 0.7324, 0.4123], ["Al", 0.8913, 0.9774, 0.2647], ["O", 0.8062, 0.9881, 0.8959], ["O", 0.5061, 0.7961, 0.6488], ["Al", 0.0985, 0.2334, 0.9387], ["O", 0.5089, 0.2177, 0.5972], ["Al", 0.2556, 0.1897, 0.2668], ["O", 0.1069, 0.6812, 0.0621], ["O", 0.0344, 0.3332, 0.0408], ["O", 0.1975, 0.9055, 0.1344], ["O", 0.0715, 0.1714, 0.5284], ["O", 0.2851, 0.415, 0.7095], ["O", 0.0564, 0.4176, 0.575], ["O", 0.0948, 0.3005, 0.7827], ["Al", 0.3899, 0.9176, 0.8858], ["Al", 0.3435, 0.466, 0.5692], ["Al", 0.6718, 0.2843, 0.9381], ["Al", 0.8543, 0.7671, 0.5805], ["O", 0.297, 0.1612, 0.4178], ["Al", 0.0311, 0.2819, 0.635], ["O", 0.48, 0.4465, 0.8627], ["O", 0.9943, 0.74, 0.5097], ["Al", 0.8226, 0.3443, 0.3358], ["O", 0.9979, 0.8423, 0.9422], ["O", 0.8357, 0.6901, 0.3302], ["O", 0.6951, 0.4322, 0.9895], ["Al", 0.3369, 0.5049, 0.8386], ["Al", 0.9938, 0.8138, 0.7873], ["O", 0.1242, 0.107, 0.2663], ["O", 0.5428, 0.1166, 0.3724], ["Al", 0.5507, 0.7769, 0.0491], ["O", 0.4179, 0.4063, 0.4331], ["O", 0.6651, 0.3074, 0.782]]}, "run_times": ["r²SCAN and HSE06 on the channel's crystal in our DFT code (8 atoms): 8 s on 16 vCPUs (Intel Xeon).", "melt and quench of the insulator on the channel with PET-MAD, 10 runs (290 atoms): 771 to 1,997 s each on 16 vCPUs (AMD EPYC, Intel Xeon).", "r²SCAN relaxation of the stack in our DFT code, 10 runs (386 atoms): 148 to 432 s each on 16 vCPUs (AMD EPYC, Intel Xeon).", "melt, quench and vibrations of the glass with PET-MAD, on its energy's gradient, 6 runs (120 atoms): 4,502 to 6,477 s each on 4 vCPUs (AMD EPYC).", "r²SCAN relaxation of the glass in our DFT code, 6 runs (120 atoms): 83 to 500 s each on 16 vCPUs (AMD EPYC, Intel Xeon).", "levels of the glass in our DFT code, once with HSE06 and twice with dielectric-dependent PBE0, 6 runs (120 atoms): 126 to 377 s each on 16 vCPUs (AMD EPYC, Intel Xeon)."]}